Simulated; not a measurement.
{"property": "core-level binding energies and their shifts (XPS)", "surface": "fluorinated monoclinic HfO₂(001), with 7.6 bridging F per nm²", "species": "aniline (aniline), adsorbed whole. Its N is bonded to 1 Hf of the surface. It donates 1 hydrogen bond.", "structure_from": "r²SCAN+rVV10 in our DFT code relaxed it, after a search with a learned potential. It's the lowest structure found in which the adsorbate stays whole, and its reactions, which may lead lower, weren't searched for. In that functional it lies at -1.63 eV from the clean slab and the free adsorbate.", "series": ["Core levels after adsorption of aniline on monoclinic HfO₂(001), changing how the surface is ended"], "slab": "The slab was cut from the bulk crystal, with 4 trilayers, of which the lowest is held. Water was split on it, at places that were sought with the learned potential PET-MAD and ranked in r²SCAN+rVV10, and each OH was then replaced by F. Its back has the same ending, which is held too. Here its cell has 16 F, 56 O, 32 Hf, N, 6 C and 7 H in all, on 1.06 nm², which makes 0.95 of the added species per nm². A form in which half of the F have changed places with O is lower by about 0.01 eV for each F. The clean face is metastable, as a rearranged form of a slab of 104 atoms lies about 0.2 eV lower in r²SCAN+rVV10.", "definition": "A binding energy is the energy that takes one electron out of that atom's core shell, with the other electrons relaxed and the nuclei held, as in the main line of an X-ray photoelectron spectrum (XPS). It counts from the clean face's vacuum level, with the substrate's own lines held where they are on the clean face, as spectra are aligned in practice. A measured spectrum counts from the sample's Fermi level, and so lies several eV lower, so it's the distances between the lines here, the substrate's included, that compare with one. A shift is this line less the other, so that a positive one is a higher binding energy. Its initial-state part is the change in the depth of the shell's Kohn–Sham level without a hole, and its final-state part is the rest, which is negative where the hole is better screened. Satellites, multiplets and vibrations are left out.", "method": "Plane-wave PAW DFT in VASP 6.6.1, in r²SCAN, HSE06 and PBEsol, all on that one structure, with a cutoff of 450 eV, real-space projectors, Gaussian smearing of 0.05 eV, the Γ point, and the Coulomb kernel cut off across the vacuum. The PAW files are F, O, Hf_sv_GW, N_GW, C and H. Each energy is the difference of two self-consistent total energies, with and without the hole (ΔSCF). The hole is spherical and has no spin, and the rest of the core is frozen. The runs have no spin. The electron leaves the slab. Our own classical correction turns the thin slab, with a hole in every cell, into a thick solid with one hole. It treats the hole as a charge in a layered dielectric (after Komsa and Pasquarello, Phys. Rev. Lett. 110, 095505, 2013), whose permittivity is the slab's own answer to a field in r²SCAN. With a hole the bands' fillings are held, with few or no empty bands, so VASP's warnings of too few bands and of their order are expected. The energy is minimised until a step gains under 3 meV, or for at most 16 steps (twice, if those still gain over 30), in PBEsol from the ground state's orbitals, and then in each other functional from the last one's. That aims at the state which grows out of the ground state, though where the hole pulls an empty level down, electrons can drift into it. Charges are Bader's, from critic2, and count the hole's own. They're only a rough guide to a shift, since a hole makes its atom's basin swell, and the border between two atoms of one element moves easily. So a species' gain of Bader electrons overstates what the hole draws from the slab, most of all where its atom is bonded to the surface. A bond here is a distance within about 0.4 Å of the sum of two covalent radii.", "scale": "The calculation gives only differences, so each functional is made to match one measured line of each element, which no shift depends on: N 1s at 405.52 eV in NH3 gas (as given by Jana and Herbert, 2023); C 1s at 290.84 eV in CH4 gas (as given by Wang and Chong, 2025); Hf 4f7/2 at 14.2 eV from the Fermi level in hafnium (as given by the X-Ray Data Booklet), with HSE06 made to match r²SCAN on HfCl4 gas instead; O 1s at 539.9 eV in H2O gas (as given by Ozaki et al., 2016). ", "known_errors": "Our lab check was on OH, water and small molecules on oxides, half of them on TiO₂. r²SCAN missed 14 measured shifts between two lines of one element in one sample by 0.30 eV on average, or 11% of their mean size (HSE06 by 0.31 eV and PBEsol by 0.29 eV), and by 1.1 at most, and had the right sign in 14 of the 14 of 0.2 eV or more. It missed 4 distances between lines of unlike elements by 0.34 eV on average, or 0.16% (HSE06 by 0.26 eV and PBEsol by 0.53 eV), and by 0.5 at most. That met our own marks. It had no case like this one, with such a species on this sort of substrate, so these values' errors may be larger. A transition metal's own line in a compound is less sure: r²SCAN missed 6 measured shifts of Ti, Cr, Fe and Co between gases by 0.45 eV on average, or 18% (HSE06 by 0.30 eV). The scale of Hf is set in a metallic crystal, and carries over to other materials less well. On such scales r²SCAN's binding energies of gases were off from measurements by -0.1 to +0.1 eV for Sn, -1.2 to -0.3 eV for Ti, -1.1 to -0.3 eV for Cr, +0.3 to +0.4 eV for Fe and +0.2 to +0.9 eV for Co (at most 0.3%), and no other element was tested. A distance between such a line and another element's has that error too, and shifts between like compounds should be surer. On the molecules by which we chose the PAW files, r²SCAN's shifts differed on average from those of all-electron PySCF, whose whole core relaxes, by 0.04 eV for N (1%; 8 molecules; 0.02 eV in the final-state part alone), 0.05 eV for C (1%; 10 molecules; 0.03 eV in the final-state part alone), 0.04 eV for Hf (2%; 3 molecules; 0.25 eV in the final-state part alone) and 0.03 eV for O (2%; 8 molecules; 0.05 eV in the final-state part alone). In tests on a few insulators and semiconductors, a line moved by 0.03 eV on average and 0.16 at most with the holes twice as far apart, at the same coverage (21 holes, in PBEsol); by 0.03 eV on average and 0.10 at most with a thicker slab (9 holes, in PBEsol); by 0.01 eV on average and 0.08 at most with a finer k-mesh (15 holes, in PBEsol); by 0.03 eV on average and 0.13 at most with a cutoff of 600 eV and exact projectors (9 holes, in r²SCAN). Between our thin slabs of one compound, the distance of the substrate's own lines from each other varies by up to about 0.4 eV (0.7 in SrTiO₃). No shift of a surface species from a free molecule was checked against measurements, and such a one also has the error of the face's vacuum level. The lines are for this coverage, and include the field of the species in the other cells. In three PBEsol tests outside metals, a quarter of the coverage moved a line by 0.14 to 0.37 eV, or 14 to 27% of the species' change to the vacuum level. A line also depends on its structure: bonds 0.02 Å shorter moved one molecule's Hf 4f by 0.22 eV.", "substrate": {"about": "Its own lines are of a hole on one atom near the clean slab's middle, which is only 5 Å under its outermost atoms, moved by their initial-state shifts to the mean of that element's atoms there.", "binding_energy_eV": {"Hf 4f7/2": {"r²SCAN": 22.56, "HSE06": 22.59, "PBEsol": 22.15}, "O 1s": {"r²SCAN": 536.44, "HSE06": 536.48, "PBEsol": 536.52}}, "standard_deviation_of_those_atoms'_levels_in_r²SCAN_eV": {"Hf": 0.04, "O": 0.17}, "electronic_permittivity_in_the_slab's_middle_in_r²SCAN": 4.3, "change_of_the_vacuum_level_from_the_clean_face's_in_r²SCAN_eV": -0.77}, "lines": [{"line": "N 1s", "atom": "N1", "which_is": "N in aniline, bonded to 2 H and C, and to Hf of the surface", "atoms_like_it_with_itself": 1, "bond_lengths_ang": {"H": [1.02, 1.02], "C": [1.44], "surface Hf": [2.39]}, "hydrogen_bonds": ["donated to O, 2.25 Å from the H"], "height_over_the_clean_face's_outermost_heavy_atom_ang": 1.1, "binding_energy_eV": {"r²SCAN": 405.91, "HSE06": 405.97, "PBEsol": 405.87}, "shifts": [{"from": "free aniline's N bonded to 2 H and C", "eV": {"r²SCAN": 0.62, "HSE06": 0.7, "PBEsol": 0.56}, "initial-state_part_in_r²SCAN_eV": 1.91, "final-state_part_in_r²SCAN_eV": -1.29}], "in_r²SCAN": {"bader_charge_without_and_with_the_hole_e": [-1.31, -1.28], "species'_gain_of_bader_electrons_with_the_hole": 0.15, "correction_for_the_hole's_images_already_included_eV": 3.39}}, {"line": "C 1s", "atom": "C2", "which_is": "C in aniline, bonded to 2 C and N", "atoms_like_it_with_itself": 1, "bond_lengths_ang": {"C": [1.39, 1.39], "N": [1.44]}, "height_over_the_clean_face's_outermost_heavy_atom_ang": 1.9, "binding_energy_eV": {"r²SCAN": 291.38, "HSE06": 291.46, "PBEsol": 291.39}, "shifts": [{"from": "free aniline's C bonded to N and 2 C", "eV": {"r²SCAN": 0.04, "HSE06": 0.05, "PBEsol": -0.01}, "initial-state_part_in_r²SCAN_eV": 1.12, "final-state_part_in_r²SCAN_eV": -1.08}], "in_r²SCAN": {"bader_charge_without_and_with_the_hole_e": [0.4, -0.88], "species'_gain_of_bader_electrons_with_the_hole": 0.1, "correction_for_the_hole's_images_already_included_eV": 3.56}}, {"line": "C 1s", "atom": "C3", "which_is": "C in aniline, bonded to H and 2 C", "atoms_like_it_with_itself": 5, "bond_lengths_ang": {"H": [1.08], "C": [1.39, 1.39]}, "height_over_the_clean_face's_outermost_heavy_atom_ang": 2.5, "binding_energy_eV": {"r²SCAN": 290.15, "HSE06": 290.22, "PBEsol": 290.17}, "shifts": [{"from": "free aniline's C bonded to H and 2 C (the one at 289.86 eV in r²SCAN, 1.39 and 1.40 Å from its heavy neighbours)", "eV": {"r²SCAN": 0.28, "HSE06": 0.31, "PBEsol": 0.22}, "initial-state_part_in_r²SCAN_eV": 1.17, "final-state_part_in_r²SCAN_eV": -0.89}], "in_r²SCAN": {"bader_charge_without_and_with_the_hole_e": [0.08, -1.22], "species'_gain_of_bader_electrons_with_the_hole": 0.09, "range_of_the_like_atoms'_initial-state_shifts_from_this_one_eV": [-0.08, 0.03], "correction_for_the_hole's_images_already_included_eV": 3.6}}, {"line": "Hf 4f7/2", "atom": "Hf4", "which_is": "surface Hf bonded to 4 O and 2 F, and to N of the species", "atoms_like_it_with_itself": 1, "bond_lengths_ang": {"O": [1.93, 2.04, 2.15, 2.26], "F": [2.11, 2.18], "species N": [2.39]}, "height_over_the_clean_face's_outermost_heavy_atom_ang": -1.0, "binding_energy_eV": {"r²SCAN": 22.52, "HSE06": 22.55, "PBEsol": 22.11}, "shifts": [{"from": "the substrate's own line", "eV": {"r²SCAN": -0.04, "HSE06": -0.04, "PBEsol": -0.03}, "initial-state_part_in_r²SCAN_eV": -0.24, "final-state_part_in_r²SCAN_eV": 0.2}], "in_r²SCAN": {"bader_charge_without_and_with_the_hole_e": [2.64, 2.79], "correction_for_the_hole's_images_already_included_eV": 3.04}}], "agreement_of_the_functionals": {"shifts_whose_sign_they_agree_on": 2, "shifts_whose_sign_they_disagree_on": 0, "other_shifts_within_0.1_eV_of_zero_in_one_or_more": 2, "their_mean_span": "0.08 eV, or 31% of the shifts' mean size"}, "clean_face's_top_atoms'_binding_energies_in_r²SCAN_eV": ["Hf bonded to 4 O and 2 F, 1.1 Å deep: 22.73", "Hf bonded to 5 O and 2 F, 1.4 Å deep: 22.87"], "structure": {"about": "In Å, with z along the outward normal. The atoms with lines are numbered, and the rest of the species and the slab's nearest atoms follow.", "cell_ang": [[10.179, 0.0, 0.0], [0.0, 10.368, 0.0], [0.0, 0.0, 25.0]], "atoms": ["N1 0.00 0.00 0.00", "C2 -0.27 1.17 0.79", "C3 -1.50 1.33 1.40", "Hf4 -1.05 -0.33 -2.11", "C -1.78 2.50 2.10", "C -0.83 3.51 2.18", "C 0.41 3.34 1.58", "C 0.70 2.16 0.90", "H 1.00 -0.08 -0.19", "H -0.29 -0.84 0.49", "H -2.26 0.56 1.30", "H -2.74 2.62 2.57", "H -1.05 4.43 2.71", "H 1.17 4.11 1.65", "H 1.68 2.01 0.46", "O -2.46 0.74 -1.34", "O 0.27 1.04 -2.83", "F -2.05 -1.86 -1.04", "O -1.59 -1.87 -3.53", "F 0.61 -1.72 -1.81", "O 2.75 0.75 -1.32", "O -2.07 0.67 -3.86", "F 3.08 3.32 -1.12", "F 3.05 -1.85 -1.11", "F 0.64 3.61 -1.79", "Hf 1.98 2.13 -2.52", "Hf -3.13 2.14 -2.52", "F -2.01 3.31 -1.14", "Hf -3.09 -3.04 -2.48", "Hf -0.49 1.75 -4.77", "Hf -2.70 -0.86 -5.19"]}, "run_times": ["the ground state of a slab in VASP, in PBEsol and then r²SCAN and then HSE06, with its answer to a field (118 atoms): 1,958 s on 16 vCPUs (Intel Xeon).", "a core hole of a slab in VASP, in PBEsol and then r²SCAN and then HSE06, 4 runs (118 atoms): 1,779 to 2,669 s each on 16 vCPUs (AMD EPYC)."]}